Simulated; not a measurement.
{"formula": "LiNpO2(AsO4)", "space_group": "P-1", "property": "band gap", "method": {"name": "HSE06, without phonons or spin–orbit coupling", "program": "dft", "known_error": "We have no test on such magnets, and in our tests on four magnetic dioxides of actinides HSE06 missed the measured gap by 0.3 eV on average."}, "notes": ["Spin–orbit coupling, which is left out, splits a partly filled f shell, and may change this gap markedly.", "Coordinates of k are in the reciprocal axes of the conventional cell.", "The remaining notes are on the crystal's structure and ground state.", "A partly filled 5f shell has several states in r²SCAN, and a calculation can end in one that is up to 0.1 eV per atom above the lowest, with another gap and another ranking of the magnetic orders.", "The ground state's moments on neptunium are the spins alone, without the orbital moments that spin–orbit coupling brings. The real moments on neptunium, and their order, may be quite different, or they may vanish.", "r²SCAN puts the filled 5f levels of neptunium too high and the empty ones too low, so the real gap may be much wider than r²SCAN's, as it was by 1.5 to 2 eV in our tests of three dioxides.", "r²SCAN can choose the wrong magnetic order, or give one to a crystal that really has none."], "caution": "The crystal's structure or ground state is in some doubt; see the notes after the results.", "values": {"band_gap_eV": 3.8, "gap_type": "direct", "valence_top_at": "zone-boundary point k = (0, 0.5, −0.5)", "conduction_bottom_at": "zone-boundary point k = (0, 0.5, −0.5)", "least_direct_gap_eV": 3.8, "band_gap_with_spin_orbit_eV": null, "sizes_of_the_largest_moments_within_atomic_spheres_μB": {"Np": 0.81}}, "structure": {"cell": {"a": 5.021, "b": 5.329, "c": 10.024, "alpha": 89.64, "beta": 82.79, "gamma": 75.1}, "sites": [["Li", "2i", 0.0473, 0.5593, 0.229], ["Np", "1a", 0, 0, 0], ["Np", "1h", 0.5, 0.5, 0.5], ["As", "2i", 0.4177, 0.9815, 0.2579], ["O", "2i", 0.1809, 0.5056, 0.6008], ["O", "2i", 0.1911, 0.1703, 0.163], ["O", "2i", 0.2348, 0.6958, 0.0192], ["O", "2i", 0.2701, 0.1465, 0.8347], ["O", "2i", 0.2876, 0.7411, 0.3269], ["O", "2i", 0.4634, 0.1702, 0.3809]], "relaxed_in": "r²SCAN", "starting_structure": "a guess, made by putting other elements into another crystal's structure, and relaxing or resizing it with learned potentials"}, "ground_state": {"method": "r²SCAN", "program": "dft", "energy_above_hull_meV_per_atom": 0, "band_gap_eV": 1.31, "band_gap_with_spin_orbit_eV": 1.07, "magnetic_order": "ferromagnetic", "kind_of_order_is_decided_in_this_method": false}, "notes_on_the_results": {"notes": ["Both edges belong to the majority spin.", "The valence bands are as high at Γ, to within 0.01 eV.", "HSE06 with spin–orbit coupling isn't set up here for magnets. The change that the coupling makes in r²SCAN would leave a gap of 3.56 eV, but what it does to this partly filled shell there needn't hold in HSE06.", "The remaining notes are on the crystal's structure and ground state.", "The magnetic order is undecided, since the lowest states are too close to rank with confidence.", "The gap depends on the order: in r²SCAN and on the same k-points, another state, with opposed spins and no net moment, has a gap that is 0.13 eV wider."]}, "run_times": {"this_property": ["HSE06 single point with band energies, 2 runs (18 atoms, 24 k-points, bands at 4 k-points, spin-polarised): 3.2 to 4.8 min each on 16 vCPUs (Intel Xeon).", "PBEsol+U single point, 2 runs (18 atoms, 12 k-points, spin-polarised): 13 to 89 s each on 4 vCPUs (Intel Xeon).", "PBEsol+U search for the lowest filling of the orbitals (18 atoms, 12 k-points, spin-polarised, light settings): 65 s on 4 vCPUs (Intel Xeon).", "Together these used 2.3 vCPU-hours."]}}